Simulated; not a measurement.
{"formula": "InZrTe", "space_group": "P4/nmm", "property": "relaxed structure and formation energy", "method": {"name": "r²SCAN", "program": "dft", "known_error": "On compounds other than oxides and halides in our tests, it missed measured formation enthalpies by 0.06 eV per atom and volumes by 1.6% on average. Its competing phases and elements may have used any of our builds. Put on one zero, their energies agreed within 0.13 meV per atom in nine of ten, but about one magnetic run in fifty ended in another state."}, "notes": ["A learned potential took the relaxation's first steps, and DFT finished it. No distortion of lower symmetry was looked for, except any that an order of spins or orbitals brings, so the crystal may be unstable against one.", "The values with spin–orbit coupling rest on a further run, with no atom moved. All the others leave it out.", "The hull is built from a list of measured and predicted phases of these elements, in the same method. Most of those were relaxed by a learned potential and then loosely by DFT, which in a few left the potential's cell as it was.", "In our tests the cohesive energies of 22 transition metals missed by 0.4 eV per atom on average, and a compound carries its elements' errors in proportion.", "The states at the Fermi level are averaged over about 0.1 eV.", "Our list of phases has no other structure of this formula, so none was compared."], "values": {"formation_energy_eV_per_atom": -0.693, "energy_above_hull_meV_per_atom": 55, "cohesive_energy_eV_per_atom": 4.15, "band_gap_eV": 0.0, "states_at_fermi_level_per_eV_per_atom": 0.5, "unenhanced_sommerfeld_coefficient_mJ_per_K2_per_mol_of_atoms": 1.17, "density_g_per_cm3": 7.59, "volume_Å3_per_atom": 24.32, "magnetic_order": "none", "formation_energy_with_spin_orbit_eV_per_atom": -0.693, "band_gap_with_spin_orbit_eV": 0.0, "states_at_fermi_level_with_spin_orbit_per_eV_per_atom": 0.47, "dimensions_of_bonding": 3, "is_polar": false, "nearest_neighbours_Å": {"In–In": 2.85, "Zr–Te": 3.01}, "neighbours": {"In": "4 In at 2.85 Å and 4 Zr at 3.16 Å", "Zr": "5 Te (4 at 3.01 and 1 at 3.15 Å) and 4 In at 3.16 Å", "Te": "5 Zr (4 at 3.01 and 1 at 3.15 Å) [TeZr₅ square pyramid]"}, "lowest_mixture_of_other_formulas": [{"formula": "ZrIn3", "space_group": "I4/mmm", "share_of_atoms": 0.444, "formation_energy_eV_per_atom": -0.335, "structure_is_from": "the Materials Project"}, {"formula": "Zr5Te8", "space_group": "C2/m", "share_of_atoms": 0.361, "formation_energy_eV_per_atom": -1.078, "structure_is_by_analogy": true}, {"formula": "Zr3Te4", "space_group": "P6_3/m", "share_of_atoms": 0.194, "formation_energy_eV_per_atom": -1.082, "structure_is_by_analogy": true}], "energy_above_that_mixture_meV_per_atom": 55}, "structure": {"origin_choice": 2, "cell": {"a": 4.038, "c": 8.953}, "sites": [["In", "2a", 0.75, 0.25, 0], ["Zr", "2c", 0.25, 0.25, 0.2708], ["Te", "2c", 0.25, 0.25, 0.6232]], "relaxed_in": "r²SCAN", "before_relaxation": {"source": "a calculated one from the Alexandria database", "space_group": "P4/nmm", "origin_choice": 2, "cell": {"a": 4.053, "c": 8.954}, "sites": [["In", "2a", 0.75, 0.25, 0], ["Zr", "2c", 0.25, 0.25, 0.2721], ["Te", "2c", 0.25, 0.25, 0.6214]]}}, "notes_on_the_results": {"notes": ["Through its 5 Te, Zr shares edges with 8 Zr, and corners with 4 Zr (Zr–Te–Zr 143°). That count leaves out In.", "The formation energy is relative to tetragonal In, ω-Zr (lower in r²SCAN than its usual form) and trigonal Te.", "No lower state came from starting with parallel or opposed spins."]}, "run_times": {"relaxation_and_ground_state": ["The learned potential PET-MAD, first guess at the structure, which DFT may not use (6 atoms): 14 s on 4 vCPUs (AMD EPYC).", "r²SCAN single point, 11 runs: from 7 s (6 atoms, 216 k-points, light settings) to 21 s (12 atoms, 108 k-points, spin-polarised, light settings) on 4 vCPUs (AMD EPYC), summing to 2.1 min.", "r²SCAN single point (12 atoms, 108 k-points, spin-polarised, light settings): 8 s on 16 vCPUs (AMD EPYC).", "r²SCAN relaxation (6 atoms, 294 k-points, 5 steps): 15 s on 4 vCPUs (AMD EPYC).", "r²SCAN single point with band energies (6 atoms, 294 k-points, bands at 160 k-points): 15 s on 4 vCPUs (AMD EPYC).", "r²SCAN single point with density of states (6 atoms, 128 k-points, 1,024-point k-mesh for the density of states): 13 s on 4 vCPUs (AMD EPYC).", "r²SCAN+SOC single point with density of states (6 atoms, 128 k-points, 1,024-point k-mesh for the density of states): 14 s on 16 vCPUs (AMD EPYC).", "Together these used 18 vCPU-minutes."]}}